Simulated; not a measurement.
{"formula": "NiVF6", "space_group": "P-1", "property": "magnetic ground state among collinear orders", "method": {"name": "r²SCAN+U (U = 2.4 eV on Ni and 1 eV on V)", "program": "dft", "known_error": "On oxides and halides with a U in our tests, it told rightly whether a magnet has a net moment or is an antiferromagnet in 158 of 184, missed measured ordered moments by 0.3 μB on average, and gave an order to 10 of 11 that really have none. Its competing phases and elements may have used one too. Put on one zero, their energies agreed within 0.13 meV per atom in nine of ten, but about one magnetic run in fifty ended in another state."}, "notes": ["The moments are spins alone, and a site's is that within a sphere whose radius is about 0.4 of its atom's shortest bond.", "The crystal's structure is within 0.1 Å of space group R-3.", "In our tests on five chlorides and bromides, the gap in r²SCAN with a U was up to 1.5 eV too narrow. We have tested no fluoride, whose gap may be several eV too narrow.", "With a U, an order of the d orbitals can distort a crystal far more than it really does."], "caution": "Some of these results are doubtful; see the notes after them.", "structure": {"cell": {"a": 4.961, "b": 4.977, "c": 5.298, "alpha": 89.74, "beta": 62.12, "gamma": 60.35}, "sites": [["Ni", "1a", 0, 0, 0], ["V", "1g", 0, 0.5, 0.5], ["F", "2i", 0.1201, 0.141, 0.2649], ["F", "2i", 0.1266, 0.2608, 0.7432], ["F", "2i", 0.4791, 0.3783, 0.2542]], "relaxed_in": "r²SCAN+U (U = 2.4 eV on Ni and 1 eV on V)", "starting_structure": "a calculated one, made by putting other elements into a structure from the Materials Project or the Crystallography Open Database and relaxing it with the learned potential PET-OMat"}, "values": {"magnetic_order": "antiferromagnetic", "kind_of_order_is_decided_in_this_method": true, "net_moment_μB_per_formula_unit": 0.0, "site_moments_μB": {"Ni": [1.75, -1.75], "V": [0.8, -0.8]}, "list_of_orders": [{"order": "spins opposed in 3/4 of the Ni–V pairs at 3.64 Å and none at 3.66 Å", "energy_meV_per_magnetic_atom": -7.8}, {"order": "the ground state's order (spins opposed in half of the Ni–V pairs at 3.64 Å and none at 3.66 Å)", "energy_meV_per_magnetic_atom": -7.8}, {"order": "spins opposed in all of the Ni–V pairs at 3.64 Å and none at 3.66 Å", "energy_meV_per_magnetic_atom": -7.6}, {"order": "spins opposed in half of the Ni–V pairs at 3.64 Å and half at 3.66 Å", "energy_meV_per_magnetic_atom": -7.4}, {"order": "Ni opposed to V (spins opposed in all of the Ni–V pairs at 3.64 Å and all at 3.66 Å)", "energy_meV_per_magnetic_atom": -5.4}, {"order": "parallel spins", "energy_meV_per_magnetic_atom": 0}]}, "ground_state": {"method": "r²SCAN+U", "program": "dft", "energy_above_hull_meV_per_atom": 0}, "notes_on_the_results": {"notes": ["By their coarse meshes of k-points, the list's energies can be several meV off.", "The crystal's relaxation began in space group R-3 with 8 atoms in the primitive cell, and didn't keep that symmetry.", "Spins are opposed in all of the Ni–V pairs at 3.63 Å and in none at 3.65 Å. The spins form alternating (0 1 −1) layers, 3.6 Å apart. The pairs that F bridges at over 140° are Ni–F–V at 3.63 Å (141°), all opposed; and Ni–F–V at 3.65 Å (143 to 144°), all parallel.", "This is the lowest state found from 16 collinear starts. The list's distances and energies, per Ni or V atom, are from rougher runs with fewer k-points, on the structure relaxed from parallel spins. With the two compared states relaxed and with the full k-points, this state lies 8.2 meV per Ni or V atom below parallel spins. The list leaves out further states, from −7.3 up.", "The electrons with a U may settle in several states, and this is the lowest that a search found in this cell. The orbitals with a U have less symmetry than the starting structure, and the atoms were free to follow. A run that starts from free atoms' orbitals, with high parallel spins, ends instead in a metal. That lies 39 meV per atom above the lowest state that a search of the orbitals finds, with both on a starting guess that a learned potential had relaxed and DFT hadn't."]}}